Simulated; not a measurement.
{"formula": "Rb2NaTlCl6", "space_group": "P2_1/c", "property": "band gap", "method": {"name": "HSE06, without phonons or spin–orbit coupling, but for the values that name the coupling", "program": "dft", "known_error": "In our tests on 150 semiconductors to which it gave 1 to 4 eV, HSE06 missed the measured gap by 0.3 eV on average, and was up to about 1 eV too narrow in ionic ones."}, "notes": ["The change that spin–orbit coupling makes to the gap is from HSE06 made self-consistent with it.", "Coordinates of k are in the reciprocal axes of the conventional cell."], "caution": "The crystal's structure or ground state is in some doubt; see the notes after the results.", "structure": {"cell": {"a": 7.272, "b": 7.435, "c": 12.741, "beta": 124.69}, "sites": [["Rb", "4e", 0.2355, 0.0547, 0.7504], ["Na", "2a", 0, 0, 0], ["Tl", "2d", 0.5, 0, 0.5], ["Cl", "4e", 0.1764, 0.198, 0.4662], ["Cl", "4e", 0.2733, 0.7111, 0.4698], ["Cl", "4e", 0.3195, 0.0022, 0.2565]], "relaxed_in": "r²SCAN+rVV10", "starting_structure": "a calculated one from the Alexandria database"}, "values": {"band_gap_eV": 3.48, "gap_type": "indirect", "valence_top_at": "zone-boundary point k = (0.5, 0, 0)", "conduction_bottom_at": "Γ", "least_direct_gap_eV": 3.53, "least_direct_gap_at": "Γ", "band_gap_with_spin_orbit_eV": 3.47, "least_direct_gap_with_spin_orbit_eV": 3.52}, "ground_state": {"method": "r²SCAN+rVV10", "program": "dft", "energy_above_hull_meV_per_atom": 0, "band_gap_eV": 2.67, "band_gap_with_spin_orbit_eV": 2.68, "magnetic_order": "none"}, "notes_on_the_results": {"notes": ["The remaining notes are on the crystal's structure and ground state.", "Learned potentials relaxed some other structures of this formula and put them higher, and DFT didn't calculate them, so one may still be lower."]}, "run_times": {"this_property": ["HSE06 single point with band energies (20 atoms, 24 k-points, bands at 4 k-points): 60 s on 32 vCPUs (Intel Xeon).", "HSE06 single point with band energies (20 atoms, 8 k-points, bands at 1 k-point): 22 s on 16 vCPUs (Intel Xeon).", "HSE06+SOC single point with band energies (20 atoms, 8 k-points, bands at 1 k-point): 89 s on 32 vCPUs (Intel Xeon).", "Together these used 85 vCPU-minutes."]}}